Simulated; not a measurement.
{"formula": "Cu3Al", "space_group": "Pmmn", "property": "dilute substitutional solute", "of": {"solute": "Ag"}, "method": {"name": "r²SCAN supercell, relaxed in a fixed cell and corrected for its strain", "program": "dft", "known_error": "In pure non-magnetic metals, plain r²SCAN missed 22 measured heats of solution by 0.13 eV on average and up to 0.5, 32 changes of volume by 0.6 Å³ and up to 3.8, with transition metals' the worst, and 18 bindings with a vacancy by 0.07 eV and up to 0.2, and all three heats at saturation were 0.3 to 0.7 eV too high; no compound was checked."}, "notes": ["One atom of Ag took the place of one of Cu or Al in a supercell of 64 atoms that repeats every 9.8 Å, and the atoms were relaxed in the fixed cell. Each of three unlike sites was calculated.", "An element's sites are numbered in the order in which the structure lists them."], "structure": {"origin_choice": 2, "cell": {"a": 4.189, "b": 5.119, "c": 4.492}, "sites": [["Cu", "2a", 0.25, 0.25, 0.1661], ["Cu", "4e", 0.25, 0.0009, 0.6627], ["Al", "2b", 0.25, 0.75, 0.1632]], "relaxed_in": "r²SCAN", "starting_structure": "a calculated one from the Materials Project"}, "values": {"replaces": "Cu", "site": ["Cu", "4e", 0.25, 0.0009, 0.6627], "heat_of_solution_from_its_element_eV": 0.58, "chemical_potential_of_the_replaced_atom_for_that_heat_from_its_element_eV": -0.07, "heat_of_solution_at_saturation_eV": 0.58, "change_of_volume_Å3_per_solute_atom": 6.4}, "ground_state": {"method": "r²SCAN", "program": "dft", "energy_above_hull_meV_per_atom": 0, "magnetic_order": "none"}, "notes_on_the_results": {"notes": ["Its heat of solution on Cu2 is 0.58 eV, counted from fcc Ag (space group Fm-3m). That is for the growth of the host that favours the solute most, with a chemical potential, counted from the element at 0 K, of −0.07 eV for Cu, in equilibrium with solid Cu₉Al₄ from the Materials Project. The heat would be 0.59 eV on Cu1 and 0.60 eV on Al, in the growth that favours each. So those differences needn't be site preferences. The Ag prefers the site of Cu2 to that of Al by 0.12 eV where the host is grown poorest in Cu, and the site of Al to that of Cu2 by 0.01 eV where it is poorest in Al. None of the compounds of Ag that were calculated would form first in that growth, so the heat at saturation is the same. The higher the heat at saturation, the less dissolves.", "With the Ag on Cu2, relaxing moves the nearest atoms: 8 Cu by 0.06 Å outwards; 4 Al by 0.06 Å outwards. The Ag stays on the site, and as nearest neighbours has 8 Cu at 2.61 to 2.65 Å and 4 Al at 2.64 Å. By the cell's stress and the host's bulk modulus, each atom of Ag would swell the crystal by 6.4 Å³, or 53% of a mean atom's volume. For the fixed cell's strain, 0.02 eV has been taken off its energy there. The Ag has next to no moment.", "On Cu1 the Ag would change the volume by +6.4 Å³, and has 4 Al at 2.63 Å and 8 Cu at 2.64 Å. On Al it would change the volume by +3.9 Å³, and has 12 Cu at 2.62 Å.", "No site between the atoms was calculated. Each cell was relaxed again after the Ag had been pushed 0.3 Å off its place, so that no symmetry could hold it. That gained no more than 0.02 eV. A lower form may still have been missed. Zero-point motion and the entropy of vibrations are left out."]}, "run_times": {"this_property": ["Choice of a supercell: 3 s on 16 vCPUs (AMD EPYC).", "r²SCAN single point (8 atoms, 1,728 k-points): 33 s on 4 vCPUs (Intel Xeon 6975P-C).", "r²SCAN single point, 8 runs: from 13 s (8 atoms, 1,728 k-points) to 4.5 min (64 atoms, 6×6×6 k-mesh) on 16 vCPUs (AMD EPYC), summing to 17 min.", "r²SCAN relaxation in a fixed cell, 9 runs (64 atoms, 3×3×3 k-mesh): from 56 s (4 steps) to 2.1 min (5 steps) on 16 vCPUs (AMD EPYC), summing to 13 min.", "Together these used 8.1 vCPU-hours.", "Its runs, timed or not, include those on the perfect crystal, but not any shared ones behind its elements' energies and its competing phases."]}}